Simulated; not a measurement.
{"fragment": "RuCp2", "formula": "RuC10H10", "abbreviations": {"Cp": "cyclopentadienyl, C5H5"}, "face": "Ru(0001)", "about": "Part of a network of reactions for the thermal atomic layer deposition of Ru on itself. The slab was cut from the crystal at rev-vdW-DF2's lattice (a = 2.711, c = 4.276 Å), and is 6.4 Å thick, with its lowest 50% of atoms held. In rev-vdW-DF2's tests of this slab with Cl, CO and an adatom, a finer k-mesh than the energies' moved an energy of adsorption by up to 0.01 eV (0.5%), a wider cell (where the site was the same) by 0.01 eV (0.6%), and more held layers by 0.07 eV (3.3%), where the percentages are of those energies' mean size.", "method": "Plane-wave PAW DFT. rev-vdW-DF2 made the structures and vibrations, from starts that learned potentials proposed, and r²SCAN+rVV10, optB88-vdW and RPBE are single points on those structures. optB88-vdW is close kin to rev-vdW-DF2, so their agreement shows little, and RPBE has no dispersion, so it binds large fragments too weakly. A star marks what is adsorbed. Each fragment is alone in its cell on a clean face, where a film that grows is crowded and rough. Energies are electronic, with no zero-point energy unless they say so. The slab is Ru100, with its lowest 50 atoms held, in a cell of 1.59 nm² by 25 Å, with a dipole correction. Its k-mesh is 2×2 shifted for structures and 3×3 shifted for energies, which are extrapolated from a Gaussian smearing of 0.2 eV. Each energy had a search for lower electronic states. rev-vdW-DF2's also tested for a magnet, and the other methods have spin only where it found one. Free molecules and solids were relaxed in rev-vdW-DF2 too, in cells and meshes of their own, and each method has one cutoff for them and the slab. Atoms count as bonded within 1.22 times the sum of their covalent radii plus 0.1 Å, and hollows of different stacking aren't told apart. Wavenumbers are with the slab held still, so by the reduced mass the stretch of a bond to one of its atoms is too low, by up to about half where that atom is much the lighter.", "search": "The learned potential PET-MAD relaxed 64 starts, which were made by bringing the free molecule down onto the face, so a form that lies behind a barrier isn't among them. It then tried 32 changes to the lowest. Another learned potential relaxed 96 more starts. DFT relaxed 4 of the proposed structures. Its metal stayed off the slab. ", "known_errors": ["Against 9 binding energies of H, O and small molecules on Ru, Rh and Ir, derived from measurements, the mean absolute error was 0.33 eV (29% of the mean size) in rev-vdW-DF2, 0.49 (43%) in r²SCAN+rVV10, 0.33 (29%) in optB88-vdW and 0.29 (25%) in RPBE. In rev-vdW-DF2, all of them were too strong. RPBE's error is mostly that of NH₃ and two alkanes, which it binds too weakly or not at all. In rev-vdW-DF2, 7 differences between them of over 0.2 eV (0.61 on average) were 25% off, and 100% had the right sign. So rev-vdW-DF2 missed our pass mark (0.2 eV and 25%, with differences under 50% off and 85% right in sign). Trends between faces are barely tested. No measured case had a halogen, a precursor or a large ligand, or was on Mo or a compound.", "In all 26 whole reactions that were checked against tabulated enthalpies (of metal halides, carbonyls and RuO₄), all four methods put the way from the gaseous precursor to the film too far uphill, by a mean 1.6 to 1.9 eV a molecule (47% to 57% of the mean size). Their spread doesn't show this error, and how it's shared among the steps is unknown.", "A random 75 early fragments were searched again, about three times as hard and from another seed. In rev-vdW-DF2 that found a state over 0.1 eV lower (3% of a mean formation energy) in 6 of them, by at most 0.8 eV. The larger ones among them had had about 50 to 65 starts on PET-MAD, where later ones have 112."], "adsorption_energy_eV": {"reaction": "RuCp2(g) → RuCp2*", "rev-vdW-DF2": -1.12, "r²SCAN+rVV10": -1.43, "optB88-vdW": -1.06, "RPBE": 0.53, "range": "1.96 eV, 189% of their mean size (0.37 eV without RPBE)", "signs": "differ, but only by RPBE's"}, "formation_energy_eV": {"reaction": "Ru(solid) + 10 CH4(g) → RuCp2* + 15 H2(g)", "rev-vdW-DF2": 10.83, "r²SCAN+rVV10": 11.9, "optB88-vdW": 10.89, "RPBE": 13.5, "range": "2.67 eV, 23% of their mean size (1.07 eV without RPBE)", "signs": "agree"}, "desorption": {"about": "Whole, by detailed balance with an ideal gas, assuming that every collision sticks with no barrier, on 15 sites a nm². It may react sooner. The adsorbate's atoms vibrate harmonically on a rigid slab, with imaginary modes and those under 50 cm⁻¹ raised to that, which understates the entropy of what is loosely bound.", "°C": [200, 300, 400], "rev-vdW-DF2_zero_point_change_on_adsorbing_eV": -0.06, "free_energy_of_adsorption_at_10_Pa_eV": {"rev-vdW-DF2": [0.05, 0.29, 0.52], "r²SCAN+rVV10": [-0.27, -0.03, 0.21], "optB88-vdW": [0.1, 0.34, 0.58]}, "log10_rate_constant_per_s": {"rev-vdW-DF2": [4.2, 6.2, 7.6], "r²SCAN+rVV10": [0.9, 3.4, 5.2], "optB88-vdW": [4.8, 6.7, 8.0], "range": [3.9, 3.3, 2.8]}, "unbound_at_this_structure_or_too_weakly_bound_for_a_rate_in": ["RPBE"]}, "in_rev-vdW-DF2": {"bonded": "C to 1 Ru (×3)", "bonds_to_the_slab_Å": {"C12–Ru(s)": [2.4], "C14–Ru(s)": [2.47], "C18–Ru(s)": [2.35]}, "own_bonds_Å": {"Ru1–C2": 2.18, "Ru1–C4": 2.18, "C2–C4": 1.43, "Ru1–C6": 2.18, "C4–C6": 1.43, "Ru1–C8": 2.18, "C6–C8": 1.44, "Ru1–C10": 2.18, "C2–C10": 1.44, "C8–C10": 1.43, "Ru1–C12": 2.21, "Ru1–C14": 2.21, "C12–C14": 1.47, "Ru1–C16": 2.21, "C14–C16": 1.46, "Ru1–C18": 2.2, "C16–C18": 1.46, "Ru1–C20": 2.22, "C12–C20": 1.46, "C18–C20": 1.46}, "bader_charge_e": 0.06, "bader_charges_e": {"Ru1": 0.64, "C2": -0.1, "C4": -0.09, "C6": -0.1, "C8": -0.1, "C10": -0.09, "C12": -0.19, "C14": -0.18, "C16": -0.17, "C18": -0.21, "C20": -0.16}, "work_function_eV": {"clean": 5.29, "with_it": 3.98}, "d_band_centre_of_the_bonded_atoms_when_clean_eV": -1.46, "largest_move_of_a_slab_atom_Å": 0.06, "wavenumbers_cm-1": "22 30 39 47 68 74 78 163 172 318 349 367 391 422 422 493 504 575 575 709 728 752 768 770 804 807 814 819 824 826 832 882 883 928 929 986 990 990 998 1001 1040 1040 1099 1202 1240 1254 1258 1317 1323 1343 1344 1397 1398 3077 3096 3105 3116 3125 3132 3133 3145 3147 3156", "poses_and_their_eV_above_it_on_the_structures_mesh": [["C to 1 Ru (×3)", 0.0], ["C to 1 Ru (×4)", 0.0], ["C to 1 Ru (×3)", 0.1]], "structure_Å": "Ru1 0.00 0.00 4.18; C2 0.12 -1.24 5.96; H3 0.24 -2.32 5.94; C4 -1.13 -0.54 5.96; H5 -2.12 -0.99 5.93; C6 -0.85 0.87 5.98; H7 -1.59 1.67 5.98; C8 0.58 1.03 6.00; H9 1.11 1.98 6.02; C10 1.17 -0.27 5.99; H11 2.24 -0.48 5.99; C12 1.25 -0.20 2.37; H13 2.30 -0.41 2.56; C14 0.64 1.13 2.39; H15 1.17 2.06 2.57; C16 -0.81 0.96 2.36; H17 -1.55 1.74 2.50; C18 -1.10 -0.48 2.34; H19 -2.08 -0.93 2.51; C20 0.17 -1.19 2.32; H21 0.29 -2.27 2.44; Ru(s) 1.41 -0.74 0.03; Ru(s) 0.04 1.64 0.05; Ru(s) -1.34 -0.74 0.01"}, "run_times": ["a search for a fragment's poses with the learned potential PET-MAD (121 atoms): 428 s on 16 vCPUs (AMD EPYC).", "relaxations with a learned potential, and not DFT (121 atoms): 23 s on one shared H100.", "rev-vdW-DF2 relaxation of a slab, 5 runs (100 to 121 atoms): 82 to 561 s each on 16 vCPUs (AMD EPYC).", "rev-vdW-DF2 single point on a slab, with a search for lower electronic states, 3 runs (100 to 121 atoms): 47 to 779 s each on 16 vCPUs (AMD EPYC).", "r²SCAN+rVV10 single point on a slab, with a search for lower electronic states, 2 runs (100 to 121 atoms): 266 to 466 s each on 16 vCPUs (AMD EPYC).", "optB88-vdW single point on a slab, with a search for lower electronic states, 2 runs (100 to 121 atoms): 78 to 97 s each on 16 vCPUs (AMD EPYC).", "RPBE single point on a slab, with a search for lower electronic states, 2 runs (100 to 121 atoms): 54 to 85 s each on 16 vCPUs (AMD EPYC).", "rev-vdW-DF2 force constants of an adsorbate by finite differences in the DFT code, 4 runs (121 atoms): 886 to 1,071 s each on 16 vCPUs (AMD EPYC)."]}